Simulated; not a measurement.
{"formula": "HfFeRhGa", "space_group": "F-43m", "property": "plasma frequency and Fermi velocity", "method": {"name": "r²SCAN", "program": "The DFT code and BoltzTraP2 26.3.1", "known_error": "In our tests on 28 metals, its plasma frequencies missed the measured ones by 13% in the median and were mostly too high, most of all in the magnets Fe and FeSn, at 1.7 and 2.6 times the measured."}, "notes": ["BoltzTraP2 interpolated the bands from 1248 irreducible k-points. The sums over the Fermi surface are at 300 K, without spin–orbit coupling, averaged over magnetic domains. The plasma frequency is Drude's, unscreened. All electrons are taken to have one mean free path λ, which isn't calculated. Correlations that make electrons heavier are left out.", "These are the figures of the magnetic order that is given, and can change much with that order.", "The remaining notes are on the crystal's structure and ground state.", "r²SCAN puts the magnetic metals Cr, Fe and Co too low in energy beside many of their compounds, so one that has been made can seem unstable, most of all where that element is among its competing phases.", "r²SCAN can give a metal moments that are too large, or that the real one lacks, and can choose the wrong order."], "caution": "Some of these results are doubtful; see the notes after them.", "values": {"plasma_frequency_eV": 1.06, "rms_fermi_velocity_1e5_m_per_s": 2.5, "resistivity_times_mean_free_path_1e-16_ohm_m2": 137}, "structure": {"cell": {"a": 6.139}, "sites": [["Hf", "4a", 0, 0, 0], ["Fe", "4c", 0.25, 0.25, 0.25], ["Rh", "4d", 0.75, 0.75, 0.75], ["Ga", "4b", 0.5, 0.5, 0.5]], "relaxed_in": "r²SCAN", "starting_structure": "a calculated one from the Open Quantum Materials Database"}, "ground_state": {"method": "r²SCAN", "program": "dft", "energy_above_hull_meV_per_atom": 107, "magnetic_order": "antiferromagnetic"}, "notes_on_the_results": {"notes": ["On their own k-mesh, these sums have 0.099 states per eV and atom at the Fermi level.", "In this method it has few carriers, whose number rests on a slight overlap of the bands, so these figures are only rough."]}, "run_times": {"this_property": ["r²SCAN single point with band energies, 8 runs (8 atoms, 864 k-points, spin-polarised): from 22 s (bands at 88 k-points) to 68 s (bands at 624 k-points) on 16 vCPUs (AMD EPYC), summing to 5.5 min.", "BoltzTraP2, band interpolation and Boltzmann transport, 4 runs (8 atoms, 10 bands): from 5 s (88 irreducible k-points) to 15 s (1,248 irreducible k-points) on 4 vCPUs (AMD EPYC), summing to 32 s.", "Together these used 90 vCPU-minutes."]}}